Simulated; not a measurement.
{"series": "Mn on Y's site in different crystals", "what_changes": "the host, in order of its band gap", "about": "These values are gathered from the members' own records, and the series may have further members that aren't given here. A pair of members is compared in the methods that have both. The methods disagree on it if two put it in opposite orders, each by more than any stated margin, and it's otherwise too close to tell if one is within that margin. Signs are counted likewise. A percentage is null where the mean size is within the margin. Agreement between methods doesn't show that they're right.", "quantities": [{"quantity": "the donor level, at which it stops being positive, in eV below the conduction-band bottom", "methods_and_checks": ["Each member is one guest atom in a supercell at one k-point, corrected for the cell's size, and usually by a larger cell in r²SCAN, which in narrow gaps has four. With VASP its structures were searched for in PBEsol and relaxed in r²SCAN, with rVV10 where that is named. The hybrids HSE06 and DD-RSH-CAM, in our DFT code, start mainly from those and from each other's, and r²SCAN's levels are set against HSE06's band edges, so the three aren't independent. Spin–orbit coupling is left out. Where an element has several sites, members may be on different ones. A value that isn't settled is left out, and the members' own records have further doubts. On 104 measured levels r²SCAN was 14% of the gap off on average, which passed our mark. It missed on 3d metals on a site and in Ge. On 105 measured levels HSE06 was 13% of the gap off on average, which passed our mark. It missed on 3d metals on a site, on interstitials and in Ge. On 98 measured levels DD-RSH-CAM was 16% of the gap off on average, which passed our mark. It missed on 3d metals on a site, on interstitials, in Ge, on single acceptors, on interstitial hydrogen and on 3d metals. The tests of the method as it's run here weren't blind: the calculation, and our rules for which values count, were refined after results on those cases had been seen, though nothing was fitted to them. In earlier blind tests against measurement, all three passed our mark on hydrogen and missed it on single donors, and r²SCAN passed it on 3d metals and missed it on single acceptors. A level in the gap is never negative, so the tally of signs says nothing here."], "members": [{"member": "YAl3N4 (Cm)", "r²SCAN": 1.94, "HSE06": 2.44, "DD-RSH-CAM": 3.1}, {"member": "Y2O3 (Ia-3)", "note": "It isn't settled in HSE06 and DD-RSH-CAM. It was also given starting structures that our other runs suggested, which other members may have lacked.", "r²SCAN": 3.19}, {"member": "YOF (R-3m)", "note": "It has no larger supercell. It was also given starting structures that our other runs suggested, which other members may have lacked.", "r²SCAN": 4.5, "HSE06": 4.87, "DD-RSH-CAM": 6.37}], "agreement": {"margin": 0.05, "all methods": {"on_each_member's_sign": {"agree": 2, "disagree": 0}, "on_each_pair's_order": {"agree": 1, "disagree": 0}}, "HSE06 against r²SCAN": {"on_each_member's_sign": {"agree": 2, "disagree": 0}, "on_each_pair's_order": {"agree": 1, "disagree": 0}, "mean_difference": 0.435, "mean_absolute_difference_as_percent_of_the_mean_size": 13.5, "mean_absolute_difference_in_changes_between_members_as_percent_of_their_mean_size": 5.1}, "DD-RSH-CAM against r²SCAN": {"on_each_member's_sign": {"agree": 2, "disagree": 0}, "on_each_pair's_order": {"agree": 1, "disagree": 0}, "mean_difference": 1.52, "mean_absolute_difference_as_percent_of_the_mean_size": 47.0, "mean_absolute_difference_in_changes_between_members_as_percent_of_their_mean_size": 27.7}}}, {"quantity": "the acceptor level, at which it turns negative, in eV above the valence-band top", "methods_and_checks": ["Each member is one guest atom in a supercell at one k-point, corrected for the cell's size, and usually by a larger cell in r²SCAN, which in narrow gaps has four. With VASP its structures were searched for in PBEsol and relaxed in r²SCAN, with rVV10 where that is named. The hybrids HSE06 and DD-RSH-CAM, in our DFT code, start mainly from those and from each other's, and r²SCAN's levels are set against HSE06's band edges, so the three aren't independent. Spin–orbit coupling is left out. Where an element has several sites, members may be on different ones. A value that isn't settled is left out, and the members' own records have further doubts. On 104 measured levels r²SCAN was 14% of the gap off on average, which passed our mark. It missed on 3d metals on a site and in Ge. On 105 measured levels HSE06 was 13% of the gap off on average, which passed our mark. It missed on 3d metals on a site, on interstitials and in Ge. On 98 measured levels DD-RSH-CAM was 16% of the gap off on average, which passed our mark. It missed on 3d metals on a site, on interstitials, in Ge, on single acceptors, on interstitial hydrogen and on 3d metals. The tests of the method as it's run here weren't blind: the calculation, and our rules for which values count, were refined after results on those cases had been seen, though nothing was fitted to them. In earlier blind tests against measurement, all three passed our mark on hydrogen and missed it on single donors, and r²SCAN passed it on 3d metals and missed it on single acceptors. A level in the gap is never negative, so the tally of signs says nothing here."], "members": [{"member": "YAl3N4 (Cm)", "r²SCAN": 2.42, "HSE06": 2.1, "DD-RSH-CAM": 2.12}, {"member": "Y2O3 (Ia-3)", "note": "It isn't settled in HSE06 and DD-RSH-CAM. It was also given starting structures that our other runs suggested, which other members may have lacked.", "r²SCAN": 3.06}, {"member": "YOF (R-3m)", "note": "It has no larger supercell. It was also given starting structures that our other runs suggested, which other members may have lacked.", "r²SCAN": 2.81, "HSE06": 2.55, "DD-RSH-CAM": 3.12}], "agreement": {"margin": 0.05, "all methods": {"on_each_member's_sign": {"agree": 2, "disagree": 0}, "on_each_pair's_order": {"agree": 1, "disagree": 0}}, "HSE06 against r²SCAN": {"on_each_member's_sign": {"agree": 2, "disagree": 0}, "on_each_pair's_order": {"agree": 1, "disagree": 0}, "mean_difference": -0.29, "mean_absolute_difference_as_percent_of_the_mean_size": 11.1, "mean_absolute_difference_in_changes_between_members_as_percent_of_their_mean_size": 15.4}, "DD-RSH-CAM against r²SCAN": {"on_each_member's_sign": {"agree": 2, "disagree": 0}, "on_each_pair's_order": {"agree": 1, "disagree": 0}, "mean_difference": 0.005, "mean_absolute_difference_as_percent_of_the_mean_size": 11.7, "mean_absolute_difference_in_changes_between_members_as_percent_of_their_mean_size": 156.4}}}, {"quantity": "formation energy from the elements at 0 K, with the Fermi level in mid-gap, in eV", "methods_and_checks": ["The guest comes from its element at 0 K, and any atom that it replaces returns to its own, so no compound limits their chemical potentials. The Fermi level is in the middle of HSE06's gap, and each method has its own lowest charge there. The elements have r²SCAN's structures and magnetic orders in each method, but for weak moments and moves worth under 0.05 eV, and any change that r²SCAN found in a larger supercell is added in each. Unless it's noted otherwise, the r²SCAN and rev-vdW-DF2 values are VASP's, shifted by our DFT code's difference from it on single points in r²SCAN. The HSE06 value comes from the same code and supercells as its levels, with no dispersion forces. The rev-vdW-DF2 value comes from single points in VASP on r²SCAN's structures and spins, at each charge within 0.5 eV of the lowest in r²SCAN. HSE06's and rev-vdW-DF2's formation energies haven't been checked against measurements."], "members": [{"member": "YAl3N4 (Cm)", "note": "The charge in mid-gap is 0 in r²SCAN, 0 in HSE06, +1 in rev-vdW-DF2. HSE06's value rests on elemental Mn and Y, and a hybrid is poorly suited to a magnetic metal.", "r²SCAN": 1.4, "HSE06": 1.23, "rev-vdW-DF2": 1.61}, {"member": "Y2O3 (Ia-3)", "note": "It was also given starting structures that our other runs suggested, which other members may have lacked.", "r²SCAN": 5.38, "rev-vdW-DF2": 5.79}, {"member": "YOF (R-3m)", "note": "HSE06's value rests on elemental Mn and Y, and a hybrid is poorly suited to a magnetic metal. It has no larger supercell. It was also given starting structures that our other runs suggested, which other members may have lacked.", "r²SCAN": 5.68, "HSE06": 4.93, "rev-vdW-DF2": 6.23}], "agreement": {"margin": 0.1, "all methods": {"on_each_member's_sign": {"agree": 3, "disagree": 0}, "on_each_pair's_order": {"agree": 3, "disagree": 0}}, "rev-vdW-DF2 against r²SCAN": {"on_each_member's_sign": {"agree": 3, "disagree": 0}, "on_each_pair's_order": {"agree": 3, "disagree": 0}, "mean_difference": 0.39, "mean_absolute_difference_as_percent_of_the_mean_size": 9.4, "mean_absolute_difference_in_changes_between_members_as_percent_of_their_mean_size": 7.9}, "HSE06 against r²SCAN": {"on_each_member's_sign": {"agree": 2, "disagree": 0}, "on_each_pair's_order": {"agree": 1, "disagree": 0}, "mean_difference": -0.46, "mean_absolute_difference_as_percent_of_the_mean_size": 13.0, "mean_absolute_difference_in_changes_between_members_as_percent_of_their_mean_size": 13.6}}}]}